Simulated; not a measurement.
{"formula": "C6H7ClO3", "space_group": "Pnma", "property": "relaxed structure and formation energy", "method": {"name": "r²SCAN+rVV10", "program": "dft", "known_error": "On molecular and organic crystals with hydrogen in our tests, none with a Hubbard U, it put 14 formation energies 0.1 eV per atom below their measured enthalpies, and made volumes 5% too small, on average. Its competing phases and elements may have used any of our builds. Put on one zero, their energies agreed within 0.13 meV per atom in nine of ten, but about one magnetic run in fifty ended in another state."}, "notes": ["The hull is built from a list of measured and predicted phases of these elements, in the same method. Most of those were relaxed by a learned potential and then loosely by DFT, which in a few left the potential's cell as it was.", "The formation energy leaves out zero-point energy, which matters with so much hydrogen.", "The cohesive energy is relative to free atoms, and not to free molecules.", "An organic compound can lie far above the hull and still keep, since its bonds change only over high barriers.", "The groups are judged by their atoms' distances, and leave out bonds to metals.", "A label such as C1 counts that element's sites, in the structure's order.", "The formation energy is relative to graphite, H₂ molecules, O₂ molecules and Cl₂ molecules.", "In a crystal of molecules, the gap in r²SCAN+rVV10 was typically 35 to 45% narrower than by G₀W₀ in our tests."], "structure": {"cell": {"a": 9.607, "b": 6.361, "c": 11.071}, "sites": [["C", "4c", 0.0681, 0.25, 0.0417], ["C", "4c", 0.1095, 0.25, 0.2664], ["C", "4c", 0.1255, 0.25, 0.9243], ["C", "4c", 0.1564, 0.25, 0.1397], ["C", "4c", 0.2709, 0.25, 0.9126], ["C", "4c", 0.35, 0.25, 0.0141], ["H", "4c", 0.0912, 0.25, 0.7529], ["H", "4c", 0.1981, 0.25, 0.3275], ["H", "4c", 0.3191, 0.25, 0.8241], ["H", "4c", 0.3743, 0.25, 0.5117], ["H", "4c", 0.4627, 0.25, 0.0147], ["H", "8d", 0.0443, 0.1122, 0.2834], ["O", "4c", 0.0385, 0.25, 0.833], ["O", "4c", 0.2941, 0.25, 0.1237], ["O", "4c", 0.4308, 0.25, 0.437], ["Cl", "4c", 0.1831, 0.25, 0.6033]], "relaxed_in": "r²SCAN+rVV10", "before_relaxation": {"source": "a measured one from the Crystallography Open Database", "space_group": "Pnma", "cell": {"a": 9.676, "b": 6.579, "c": 11.215}, "sites": [["C", "4c", 0.078, 0.25, 0.036], ["C", "4c", 0.1192, 0.25, 0.258], ["C", "4c", 0.1344, 0.25, 0.9203], ["C", "4c", 0.165, 0.25, 0.1321], ["C", "4c", 0.2789, 0.25, 0.9089], ["C", "4c", 0.3565, 0.25, 0.0084], ["H", "4c", 0.089, 0.25, 0.761], ["H", "4c", 0.192, 0.25, 0.301], ["H", "4c", 0.319, 0.25, 0.831], ["H", "4c", 0.39, 0.25, 0.504], ["H", "4c", 0.449, 0.25, 0.005], ["H", "8d", 0.063, 0.141, 0.273], ["O", "4c", 0.0483, 0.25, 0.8305], ["O", "4c", 0.3021, 0.25, 0.1172], ["O", "4c", 0.4412, 0.25, 0.4422], ["Cl", "4c", 0.1908, 0.25, 0.6029]]}}, "values": {"formation_energy_eV_per_atom": -0.446, "energy_above_hull_meV_per_atom": 224, "cohesive_energy_eV_per_atom": 4.71, "band_gap_eV": 3.17, "gap_is_direct": true, "least_direct_gap_eV": 3.17, "density_g_per_cm3": 1.6, "volume_Å3_per_atom": 9.95, "magnetic_order": "none", "covalent_groups_of_non_metals_per_formula_unit": {"C6H7O3": 1}, "dimensions_of_bonding": 0, "is_polar": false, "nearest_neighbours_Å": {"H–O": 0.99, "C–H": 1.08, "C–O": 1.31, "H–Cl": 1.88}, "neighbours": {"C1, C3 and C4": "1 O at 1.31 to 1.34 Å and 2 C at 1.38 to 1.47 Å", "C2": "3 H at 1.09 Å and 1 C at 1.47 Å", "C5": "1 H at 1.08 Å and 2 C at 1.36 and 1.40 Å (C–C–C 119°)", "C6": "1 H at 1.08 Å, 1 O at 1.33 Å and 1 C at 1.36 Å (O–C–C 122°)", "H1": "1 O at 1.02 Å, facing 1 Cl at 1.88 Å (O–H···Cl 178°)", "H2, H3, H5 and H6": "1 C at 1.08 to 1.09 Å", "H4": "1 O at 0.99 Å, facing 1 Cl at 2.10 Å (O–H···Cl 152°)", "O1 and O3": "1 H at 0.99 to 1.02 Å and 1 C at 1.31 to 1.34 Å", "O2": "2 C at 1.33 and 1.34 Å (121° apart)", "Cl": "1 H at 1.88 Å"}, "lowest_mixture_of_other_formulas": [{"formula": "(H3O)Cl·2H2O", "space_group": "Cc", "share_of_atoms": 0.647, "formation_energy_eV_per_atom": -1.036, "structure_is_from": "the Materials Project"}, {"formula": "C", "share_of_atoms": 0.353}], "energy_above_that_mixture_meV_per_atom": 224}, "measured": ["Measured at 213 K: a = 9.676 Å, b = 6.579 Å and c = 11.215 Å (Bilodeau and Beauchamp, Acta Crystallographica C, 1996; COD 2005503). The relaxed volume is 5.2% smaller. In the measured cell, the relaxed fractional coordinates put every atom but H within 0.14 Å of its measured place, and every H within 0.31 Å. A measured place of H is often rough, above all where it was found with X-rays, which hardly see H and put it too near the atom that it is bonded to.", "Measured: volume 10.50 Å³/atom (213 K, diffraction)."], "notes_on_the_results": {"notes": ["DFT reaches this structure both by itself and after a learned potential has taken the relaxation's first steps. No distortion of lower symmetry was looked for, except any that an order of spins or orbitals brings, so the crystal may be unstable against one.", "Its volume ends 5% smaller than in the measured structure from which it began. The calculation leaves out thermal and zero-point expansion.", "The strongest bonds, judged by their lengths, form separate C₆H₇O₃ groups and single Cl atoms, and the shortest contact between those is H–Cl at 1.88 Å. Between atoms other than H it is O–Cl at 2.90 Å.", "Learned potentials relaxed some other structures of this formula and put them higher, and DFT didn't calculate them. The nearest is in space group P2_12_12_1, and is estimated to lie about 110 meV per atom higher.", "The relaxed crystal is itself among the listed phases, and the Materials Project or the COD lists a sample in its space group.", "No moments survive from a start with parallel spins.", "The band gap is direct, at Γ."]}, "run_times": {"relaxation_and_ground_state": ["The learned potential PET-MAD, first guess at the structure, which DFT may not use (68 atoms): 35 s on 4 vCPUs (Intel Xeon).", "r²SCAN+rVV10 single point, 2 runs (68 atoms, 12 k-points, spin-polarised): 13 s each on 16 vCPUs (AMD EPYC).", "r²SCAN+rVV10 relaxation, 4 runs (68 atoms): from 14 s (60 k-points, 2 steps) to 31 s (12 k-points, 14 steps) on 16 vCPUs (AMD EPYC), summing to 87 s.", "r²SCAN+rVV10 single point with band energies, 2 runs (68 atoms, 12 k-points): 9 s (bands at 4 k-points) and 31 s (bands at 54 k-points) on 16 vCPUs (AMD EPYC).", "Together these used 43 vCPU-minutes."]}}